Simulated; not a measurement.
{"formula": "CrFe2Rh2", "space_group": "C2/c", "property": "magnetic moments under pressure", "method": {"name": "r²SCAN, from cells of slightly less and more volume with the shape and atoms relaxed, at 0 K", "program": "dft", "known_error": "In our tests of r²SCAN on three strongly magnetic metals, the net moment's fall with pressure was within 12% of the measured one in two of them, but three times too small in YFe₂, and in 29 crystals whose d ln m/d ln V was 1 or more, another meta-GGA found no magnetic order in half, and typically differed by a factor of two in the rest."}, "notes": ["The remaining notes are on the crystal's structure and ground state.", "r²SCAN puts the magnetic metals Cr, Fe and Co too low in energy beside many of their compounds, so one that has been made can seem unstable, most of all where that element is among its competing phases.", "r²SCAN can give a metal moments that are too large, or that the real one lacks, and can choose the wrong order."], "caution": "Some of these results are doubtful; see the notes after them.", "structure": {"cell": {"a": 8.904, "b": 4.655, "c": 6.907, "beta": 112.8}, "sites": [["Cr", "4e", 0, 0.1667, 0.25], ["Fe", "8f", 0.1028, 0.3439, 0.9516], ["Rh", "8f", 0.1945, 0.1628, 0.6501]], "relaxed_in": "r²SCAN", "starting_structure": "a calculated one from the Alexandria database"}, "values": {"log_moment_slope_with_log_volume": 0.9, "hydrostatic_bulk_modulus_GPa": 177}, "ground_state": {"method": "r²SCAN", "program": "dft", "energy_above_hull_meV_per_atom": 111, "magnetic_order": "ferrimagnetic"}, "notes_on_the_results": {"notes": ["With 2% less and more volume (steps of 0.02 in ln V), and the shape and atoms relaxed, in the same magnetic order, the pressure changes by +3.69 and −3.38 GPa, which is a bulk modulus of 177 GPa. Each 1% of volume changes a by 0.32%, b by 0.31% and c by 0.41%, and the angles too.", "The integral of the spin density's size, which is 2.17 μB per atom, changes by −1.85% when squeezed and by +1.77% when stretched, so d ln m/d ln V is 0.90. The net moment changes by −0.029 and +0.028 μB per formula unit.", "Its elastic constants didn't settle whether the structure is mechanically stable, and these results are for it with its symmetry kept."]}, "run_times": {"this_property": ["r²SCAN relaxation in a fixed cell, 9 runs (10 atoms, 756 k-points, spin-polarised): from 26 s (2 steps) to 2.3 min (4 steps) on 16 vCPUs, summing to 8.2 min."]}}